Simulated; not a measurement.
{"formula": "Sr2ZnSi2O7", "space_group": "P-42_1m", "property": "point defect", "of": {"defect": "Si vacancy"}, "method": {"name": "r²SCAN supercell at one k-point, searched from several starting structures in PBEsol, corrected for its size, and set against HSE06's band edges", "program": "VASP 6.6.1, with our DFT code for the band edges and the permittivity, and pydefect 0.10.1 for the correction"}, "notes": ["Charges from +2 to −4 were calculated, in a supercell of 48 atoms whose images lie 9.5 Å apart. There, at one mean-value k-point, away from Γ, VASP relaxed 59 defect structures with PBEsol, and then, with r²SCAN, the best at each charge that the defect held. A relaxation stops, often at its first step in the second functional, once it is predicted to gain under 4 meV more in the first or 8 meV in the second, and that gain is counted. One that runs out of steps may have up to 50 meV left. The size correction (after Kumagai and Oba) uses a static permittivity of 6.9 to 8.8 by axis.", "Only the nearest neighbours are listed, so longer bonds may be left out.", "The remaining notes are on the crystal's structure and ground state.", "The gap in r²SCAN is typically 20 to 30% too narrow, by our tests."], "caution": "Some of these results are doubtful; see the notes after them.", "structure": {"cell": {"a": 8.002, "c": 5.169}, "sites": [["Sr", "4e", 0.1655, 0.6655, 0.4931], ["Zn", "2a", 0, 0, 0], ["Si", "4e", 0.3613, 0.8613, 0.0529], ["O", "2c", 0, 0.5, 0.8393], ["O", "4e", 0.3603, 0.8603, 0.7432], ["O", "8f", 0.0799, 0.1903, 0.8012]], "relaxed_in": "r²SCAN", "starting_structure": "a calculated one from the Materials Project"}, "values": {"stable_charges": null, "transition_levels": null, "formation_energy_with_fermi_level_at_valence_band_top_eV": null, "formation_energy_with_fermi_level_in_mid_gap_eV": null}, "ground_state": {"method": "r²SCAN", "program": "our DFT code", "energy_above_hull_meV_per_atom": 0, "magnetic_order": "none"}, "notes_on_the_results": {"notes": ["The band edges are HSE06's, by our DFT code, 5.8 eV apart. Aligned by the mean electrostatic potential, HSE06's valence-band top lies 0.91 eV below r²SCAN's, and its conduction-band bottom 0.31 eV above r²SCAN's, whose gap is 4.59 eV with the supercell's settings. Unless it is said below, a deep level stays put while those edges move, so its depth changes by that edge's shift.", "The defect's levels aren't settled, since at a charge of −2 and −3 the whole cell rearranged. Started from the same rearrangement, the perfect supercell gains nothing that matters in PBEsol, so the rearrangement is the defect's own, and reaches too far for this cell.", "The study goes on without counting those runs of the defect, so none of the numbers below is settled. As the Fermi level rises through the gap, the defect's charge goes from +2 to +1, then 0, then −1, then −2, then −4. (+2/+1) lies 0.76 eV above the valence-band top and 5.06 eV below the conduction-band bottom. (+1/0) lies 1.71 eV above the valence-band top and 4.10 eV below the conduction-band bottom. (0/−1) lies 2.96 eV above the valence-band top and 2.85 eV below the conduction-band bottom. (−1/−2) lies 3.37 eV above the valence-band top and 2.44 eV below the conduction-band bottom. (−2/−4) lies 3.91 eV above the valence-band top and 1.90 eV below the conduction-band bottom. It takes more than one electron at once (negative U), and there the charge −3 lies 0.29 eV higher.", "At a charge of −4, one Sr atom nearby moves 1.9 Å towards the site, and then has 6 O at 2.33 to 2.81 Å. At a charge of −2, one O atom nearby moves 1.6 Å, and then has 1 O at 1.49 Å, while one other O atom moves 1.0 Å away from the site. At a charge of −1, with one unpaired electron and 85% of the atoms' spin on two O, one O atom nearby moves 1.6 Å, and then has 1 O at 1.37 Å. At a charge of 0, one O atom nearby moves 2.0 Å, into the empty site, and then has 2 O at 1.48 Å. At a charge of +1, with one unpaired electron and 94% of the atoms' spin on three O, one O atom nearby moves 1.8 Å, into the empty site, and then has 2 O at 1.33 to 1.41 Å.", "Formation energy, not settled: 4.70 eV with the Fermi level in mid-gap (2.24 eV at the valence-band top and −4.39 eV at the conduction-band bottom), under the conditions of growth that favour the defect most, with a chemical potential, counted from the element at 0 K, of −7.70 eV for Si, in equilibrium with O₂ gas at 1000 K and 1 bar, solid ZnO from the Materials Project and solid Sr₂SiO₄ from the Materials Project. Under the conditions that favour it least, it costs 5.72 eV more. Where the energy is below zero, the defect would form until it had moved the Fermi level.", "At a charge of −1 the defect can capture a hole from the valence-band top, which frees 2.96 eV. Its luminescence isn't settled, since its levels aren't, so these numbers are only for information. The atoms then rearrange, by 12.3 amu^½ Å in mass-weighted distance, and give 2.03 eV to phonons, so the emission peaks at 0.92 eV. Of that relaxation, 0.42 eV is the correction for the cell's size, mostly for the ions' polarisation beyond it. The motion and its forces are only those within the cell. An atom moves by 1.5 Å or more, so that distance is too long if a like site lies nearer. By the forces that set off that motion, the phonons' mean energy is 25 meV, and so the Huang–Rhys factor is 81. That makes the band 0.53 eV wide at half its height in the cold, and 0.79 eV at 300 K. The two states' parabolas cross 0.10 eV up, which is the classical barrier to capture without light. Any error in HSE06's gap passes into these energies.", "At a charge of −2 and −3 at least one starting structure didn't settle, or rearranged the whole cell, and is left out. At a charge of −2 or above, the vacancy's holes can bond the anions around it in many ways. So further starting structures brought those anions together, or moved one towards the empty site. The most promising new structures, if any, were also relaxed in r²SCAN, and count where it finds them clearly lower. A still lower one isn't ruled out.", "These further numbers aren't settled. States at a charge of −2 and −3 aren't counted, since the whole cell rearranged. If they are counted, then by r²SCAN's own states, at +2, +1, 0, −1, −2, −3 and −4, (−1/−2) lies 2.67 eV below the conduction-band bottom, (−2/−3) lies 1.92 eV below the conduction-band bottom and (−3/−4) lies 1.65 eV below the conduction-band bottom."], "on_the_method": {"known_error": "This sort of defect wasn't checked systematically, but donors' levels deeper than 0.1 eV were 0.4 eV from measured ones on average, and anion vacancies' 0.6 eV; formation energies were 0.5 eV off for Schottky and Frenkel pairs, nearly all in halides, and a like calculation of neutral oxygen vacancies was 0.8 eV off."}}, "run_times": {"this_property": ["Our DFT code, r²SCAN single point (24 atoms, 24 k-points): 7 s on 4 vCPUs (AMD EPYC 9R45).", "Our DFT code, HSE06 single point (24 atoms, 16 k-points): 37 s on 16 vCPUs (Intel Xeon).", "Our DFT code, r²SCAN single point with band energies (24 atoms, 54 k-points, bands at 4 k-points): 20 s on 4 vCPUs (Intel Xeon).", "Our DFT code, r²SCAN DFPT Γ-point phonons, permittivity and Born charges with their ground state (24 atoms, 24 k-points, further k-points of its own for the field's response): 2.5 min on 4 vCPUs (Intel Xeon 6975P-C).", "pydefect, finite-size charge corrections, 51 runs: 1 to 4 s each on 4 vCPUs, summing to 1.8 min.", "Its runs, timed or not, include those on the perfect crystal, and any on an element, but not those behind its hull of competing phases."]}}